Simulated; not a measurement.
{"material": "amorphous SiO₂/largely crystalline HfO₂ with an oxide layer of 50% Dy and 50% Pa", "family": "dipole layers between amorphous silica and largely crystalline hafnia", "design": {"dopant": "Dy", "codopant": "Pa", "share": 50}, "added_cations_1e14_per_cm2": {"Dy": 3.63, "Pa": 3.63}, "method": "Learned potentials made this structure. NEP89 quenched the two films, and PET-MAD relaxed them, and then, with every mass set to 25 u, melted the middle of the stack at 5000 K, held it at 3200 K for 4.5 ps, cooled it to 1400 K in 9 ps and then to 100 K, and relaxed it. r²SCAN in our DFT code at 500 eV (PAW, Γ point, dipole correction) then relaxed it for up to 12 steps, towards 0.12 eV/Å. Atoms tagged 0 stayed where the potentials put them, and those tagged 2 moved as one body. The undoped stacks' and crystalline oxides' values were calculated beforehand in our DFT code, with the same PAW files. A threshold shift is the vacuum step of a blank, which is the same stack with a layer of HfO₂, less this stack's. The learned potential is poor for open 4f shells, so it melted Y in place of Dy, and only the DFT relaxation tells the two apart. There Dy is trivalent, with its 4f electrons held in the core, so their levels are left out of the gap.", "check_against_measurements": "This method missed its check: for six elements, differences between mean shifts were 0.32 V off, where 0.25 was allowed and predicting no change gives 0.44. That supports a large change's direction, and not its size. The other quantities are unchecked. Measured with Dy alone, in other stacks: about −0.25 V from a 1 nm cap, of which an unknown share reached the interface (Van Elshocht et al., Journal of Vacuum Science and Technology B 27, 209, 2009). No measured shift was compared for Pa.", "limits": "There is no silicon channel, gate metal or fixed charge, and the layer was put at the interface by hand. The potentials have no explicit long-range electrostatics. PET-MAD's energies favour large dipoles more than r²SCAN's do, so it probably exaggerates differences between layers. The slab's free faces can set its gap. The melt's height is fixed by an assumed volume for each oxide, which the added thickness mostly repeats.", "note": "This is one small glass. Its step scatters from glass to glass by 0.6 to 1.2 V, depending on the layer, so only the mean of many is a prediction. A state's shares are as our DFT code divides it among the atoms, and another division would give other shares.", "caution": "Some of these results are doubtful; see the notes after them.", "zero_of_the_shifts": "The blank only adds HfO₂ to HfO₂, which should shift nothing, yet its vacuum step lies 0.26 ± 0.05 V from that of the stack with no layer, for an unknown cause. So the zero of these shifts is unsure by about that much, and those from the blank were mostly more negative than the measured ones. This layer's mean shift is negative from the blank and positive from the stack with no layer, so the calculation doesn't show which way it moves a threshold.", "threshold_shift_of_all_cells_V": {"mean": -0.192, "standard_error": 0.068, "cells": 128, "mean_from_the_stack_with_no_layer": 0.073}, "r2SCAN": {"vacuum_step_hafnia_less_silica_eV": -1.932, "slab_gap_eV": 3.177, "highest_filled_state_shares": {"O": 0.9, "Si": 0.02, "Hf": 0.01, "Pa": 0.06, "Dy": 0.01}, "lowest_empty_state_shares": {"O": 0.09, "Si": 0.0, "Hf": 0.01, "Pa": 0.89, "Dy": 0.0}, "threshold_shift_V": 0.518, "largest_force_left_eV_per_angstrom": 0.457, "dopants": {"Dy": {"effective_coordination_number": 5.56, "oxygen_bond_angstrom": 2.27, "share_of_its_oxygens_on_Si": 0.56, "share_of_its_oxygens_on_Hf": 0.28}, "Pa": {"effective_coordination_number": 5.28, "oxygen_bond_angstrom": 2.182, "share_of_its_oxygens_on_Si": 0.52, "share_of_its_oxygens_on_Hf": 0.35}}, "Si_O_Si_bridges": 38, "oxygens_on_one_Si": 20, "O_O_bonds": 0}, "structure_from_the_learned_potentials": {"cell_angstrom": [10.5, 10.5, 29.0], "elements": "O O O O O Si Si O Si Si Si O Si Si O O O Si O Si Si O O Si Si Si O O O O O Si O O O O O O O O Si O O O Si O O O O O O O O Si O O O Si Si O Si Si Si O Si O Si O O O O O Hf O O O Hf O Hf O O O O O O O Hf O O O Hf Hf O O O O Hf O O O O O O Hf Hf O Hf O Hf O O Hf O O Hf Hf O O Hf O Hf O Hf O Hf O Hf O O Hf O Hf O O Hf O O O O O O O Hf Hf O Pa O O O O Pa O O O O Dy Dy O O Pa Dy O O Pa Dy O O O", "tags": "101011000000111100101101001100010011001110100001010111001011010010110110211222221212112212212221212111111112222111222112211211122212121221211211111111111111111111111111", "positions_angstrom": [[6.978, 7.443, 12.459], [6.463, 9.793, 5.047], [0.514, 8.347, 13.908], [7.145, 3.904, 5.428], [9.145, 3.852, 15.914], [9.338, 0.819, 8.794], [5.062, 9.721, 5.885], [4.737, 3.018, 5.971], [2.286, 0.317, 5.965], [1.471, 7.931, 7.234], [6.609, 5.971, 8.32], [3.157, 4.156, 7.701], [2.417, 5.194, 11.831], [0.537, 9.592, 12.817], [1.132, 8.136, 8.838], [5.494, 7.372, 14.609], [5.326, 6.929, 7.946], [5.747, 4.28, 6.163], [5.932, 3.403, 10.246], [3.699, 2.698, 7.161], [0.182, 8.668, 10.056], [4.638, 1.209, 10.797], [3.79, 0.089, 5.329], [7.13, 4.453, 10.711], [8.681, 3.822, 5.996], [6.807, 9.943, 8.315], [9.884, 10.052, 9.617], [5.306, 9.608, 12.137], [4.597, 8.189, 5.776], [6.177, 4.528, 7.714], [0.676, 4.201, 8.34], [4.598, 2.535, 9.898], [8.748, 3.639, 7.616], [8.982, 10.395, 5.108], [3.862, 9.587, 16.511], [6.727, 5.853, 9.924], [1.889, 9.407, 6.677], [8.011, 6.479, 7.6], [9.91, 2.148, 9.502], [7.694, 0.774, 8.761], [2.197, 4.247, 9.07], [4.516, 2.015, 8.38], [5.66, 1.029, 17.79], [9.978, 0.842, 7.324], [9.97, 1.032, 5.708], [5.452, 10.163, 7.424], [8.366, 7.775, 5.285], [5.896, 4.021, 15.118], [2.732, 6.909, 6.982], [1.101, 9.014, 11.356], [0.962, 0.732, 5.101], [3.093, 3.218, 10.047], [3.175, 0.699, 18.439], [3.064, 0.475, 16.79], [9.45, 2.54, 5.349], [2.49, 1.681, 6.838], [9.214, 1.215, 15.013], [7.912, 9.303, 5.626], [5.435, 0.708, 12.122], [6.64, 9.065, 9.643], [9.066, 6.73, 6.34], [1.64, 7.201, 13.999], [4.341, 6.862, 6.636], [4.889, 5.607, 5.731], [6.941, 0.524, 16.867], [9.337, 5.275, 5.658], [9.667, 3.653, 8.946], [7.073, 0.891, 12.13], [0.046, 7.358, 6.67], [1.978, 5.374, 10.232], [9.398, 7.806, 10.552], [7.828, 9.237, 7.26], [9.565, 9.36, 22.413], [6.85, 5.846, 20.27], [9.315, 3.27, 13.104], [0.178, 0.61, 22.133], [6.897, 7.609, 23.504], [5.746, 2.359, 23.943], [4.306, 2.358, 22.423], [2.937, 9.351, 23.885], [5.437, 7.837, 18.771], [0.493, 5.86, 23.949], [9.969, 5.868, 20.344], [5.746, 5.863, 23.943], [0.644, 3.694, 17.631], [6.772, 9.488, 16.456], [6.898, 4.11, 23.509], [2.936, 5.854, 23.897], [1.448, 0.337, 13.24], [0.179, 4.108, 22.136], [9.563, 2.36, 22.416], [10.399, 7.565, 19.374], [2.9, 0.608, 21.938], [5.426, 4.108, 22.127], [2.937, 2.35, 23.902], [6.702, 1.699, 15.783], [9.564, 5.86, 22.412], [1.75, 2.734, 19.925], [0.494, 2.357, 23.953], [1.351, 6.22, 12.661], [4.262, 2.269, 20.357], [9.43, 2.536, 20.318], [1.494, 0.536, 16.407], [3.555, 4.036, 19.526], [8.762, 5.756, 16.923], [1.13, 3.032, 15.01], [5.2, 3.013, 16.641], [5.427, 7.606, 22.118], [4.309, 5.856, 22.422], [2.903, 7.596, 21.937], [8.185, 2.363, 23.881], [7.19, 7.738, 19.897], [9.39, 9.166, 20.289], [9.029, 6.057, 14.838], [1.646, 7.605, 23.522], [1.644, 4.105, 23.529], [8.153, 4.11, 21.924], [3.068, 7.845, 14.049], [1.927, 5.466, 17.175], [8.153, 0.614, 21.924], [6.894, 0.61, 23.506], [0.143, 0.628, 19.05], [1.857, 0.748, 19.902], [8.185, 9.36, 23.874], [0.15, 4.046, 19.542], [5.622, 3.81, 18.568], [5.336, 0.636, 19.705], [2.901, 4.097, 21.945], [0.495, 9.357, 23.95], [4.31, 9.356, 22.415], [0.133, 6.503, 17.584], [1.646, 0.606, 23.524], [7.092, 4.461, 12.326], [0.182, 7.61, 22.128], [7.243, 3.968, 19.83], [5.746, 9.36, 23.936], [8.185, 5.863, 23.876], [8.676, 4.382, 18.516], [8.156, 7.607, 21.921], [8.496, 7.417, 18.47], [4.141, 5.824, 20.307], [5.424, 0.61, 22.121], [8.627, 0.614, 19.733], [3.466, 7.616, 19.584], [3.722, 1.741, 15.952], [7.81, 9.047, 11.484], [1.445, 6.032, 15.196], [6.882, 6.324, 16.555], [8.328, 0.799, 17.706], [4.152, 9.474, 20.325], [5.256, 7.922, 16.57], [6.911, 9.838, 19.812], [6.943, 1.91, 20.013], [3.266, 6.938, 17.596], [1.983, 3.807, 12.592], [7.367, 2.36, 13.787], [4.616, 7.663, 12.612], [8.688, 4.251, 10.125], [1.857, 5.319, 19.275], [10.45, 4.527, 14.004], [6.93, 5.801, 14.161], [3.406, 4.062, 17.449], [3.905, 5.712, 12.031], [10.273, 1.945, 16.442], [2.68, 1.956, 13.756], [1.655, 8.522, 19.477], [4.878, 1.602, 13.344], [9.428, 9.843, 12.59]]}, "structure_after_r2SCAN": {"cell_angstrom": [10.5, 10.5, 29.0], "elements": "O O O O O Si Si O Si Si Si O Si Si O O O Si O Si Si O O Si Si Si O O O O O Si O O O O O O O O Si O O O Si O O O O O O O O Si O O O Si Si O Si Si Si O Si O Si O O O O O Hf O O O Hf O Hf O O O O O O O Hf O O O Hf Hf O O O O Hf O O O O O O Hf Hf O Hf O Hf O O Hf O O Hf Hf O O Hf O Hf O Hf O Hf O Hf O O Hf O Hf O O Hf O O O O O O O Hf Hf O Pa O O O O Pa O O O O Dy Dy O O Pa Dy O O Pa Dy O O O", "tags": "101011000000111100101101001100010011001110100001010111001011010010110110211222221212112212212221212111111112222111222112211211122212121221211211111111111111111111111111", "positions_angstrom": [[7.448, 7.596, 12.443], [6.463, 9.793, 5.047], [1.013, 8.691, 13.803], [7.145, 3.904, 5.428], [9.95, 4.228, 15.865], [9.312, 0.861, 8.772], [5.062, 9.721, 5.885], [4.737, 3.018, 5.971], [2.286, 0.317, 5.965], [1.471, 7.931, 7.234], [6.609, 5.971, 8.32], [3.157, 4.156, 7.701], [2.642, 5.402, 11.659], [0.878, 9.903, 12.685], [1.188, 8.18, 8.826], [5.781, 7.104, 14.436], [5.326, 6.929, 7.946], [5.747, 4.28, 6.163], [5.901, 3.423, 10.185], [3.699, 2.698, 7.161], [0.338, 8.795, 10.045], [4.732, 1.194, 10.806], [3.79, 0.089, 5.329], [7.086, 4.472, 10.645], [8.681, 3.822, 5.996], [6.807, 9.943, 8.315], [9.852, 10.081, 9.607], [5.795, 9.754, 12.267], [4.597, 8.189, 5.776], [6.177, 4.528, 7.714], [0.676, 4.201, 8.34], [4.583, 2.521, 9.891], [8.748, 3.639, 7.616], [8.982, 10.395, 5.108], [4.457, 9.691, 16.231], [6.705, 5.901, 9.923], [1.889, 9.407, 6.677], [8.011, 6.479, 7.6], [9.898, 2.168, 9.509], [7.678, 0.812, 8.708], [2.203, 4.237, 9.046], [4.516, 2.015, 8.38], [6.339, 1.12, 17.548], [9.978, 0.842, 7.324], [9.97, 1.032, 5.708], [5.452, 10.163, 7.424], [8.366, 7.775, 5.285], [6.603, 4.126, 14.984], [2.732, 6.909, 6.982], [1.346, 9.312, 11.202], [0.962, 0.732, 5.101], [3.061, 3.178, 10.036], [3.772, 0.822, 18.147], [3.694, 0.597, 16.497], [9.45, 2.54, 5.349], [2.49, 1.681, 6.838], [9.928, 1.831, 14.686], [7.912, 9.303, 5.626], [5.767, 0.854, 12.028], [6.759, 9.119, 9.694], [9.066, 6.73, 6.34], [2.127, 7.523, 13.781], [4.341, 6.862, 6.636], [4.889, 5.607, 5.731], [7.576, 0.599, 16.573], [9.337, 5.275, 5.658], [9.664, 3.671, 8.934], [7.386, 1.107, 11.826], [0.046, 7.358, 6.67], [2.066, 5.452, 10.112], [9.643, 7.924, 10.696], [7.828, 9.237, 7.26], [10.302, 9.494, 22.141], [7.515, 5.968, 20.052], [9.309, 4.189, 13.149], [0.915, 0.744, 21.861], [7.634, 7.743, 23.232], [6.482, 2.493, 23.671], [5.043, 2.492, 22.151], [3.674, 9.485, 23.614], [6.097, 7.956, 18.482], [1.23, 5.994, 23.677], [10.7, 6.033, 20.107], [6.483, 5.997, 23.671], [1.355, 3.772, 17.503], [7.371, 9.568, 16.148], [7.634, 4.244, 23.237], [3.673, 5.988, 23.625], [1.778, 0.684, 13.009], [0.916, 4.242, 21.864], [10.299, 2.494, 22.144], [11.115, 7.735, 19.154], [3.637, 0.742, 21.666], [6.163, 4.242, 21.855], [3.674, 2.484, 23.63], [7.329, 1.75, 15.48], [10.301, 5.994, 22.14], [2.466, 2.858, 19.734], [1.23, 2.491, 23.681], [1.664, 6.486, 12.525], [4.996, 2.391, 20.084], [10.168, 2.631, 20.067], [2.152, 0.75, 16.0], [4.242, 4.159, 19.283], [9.41, 6.023, 16.774], [1.821, 3.399, 14.998], [5.859, 3.102, 16.447], [6.164, 7.74, 21.846], [5.045, 5.99, 22.15], [3.64, 7.73, 21.665], [8.921, 2.497, 23.609], [7.796, 7.851, 19.655], [10.2, 9.392, 20.04], [9.704, 6.429, 14.761], [2.382, 7.739, 23.25], [2.381, 4.239, 23.257], [8.89, 4.244, 21.652], [3.528, 8.184, 13.573], [2.583, 5.553, 16.916], [8.89, 0.748, 21.652], [7.631, 0.744, 23.234], [0.842, 0.849, 18.646], [2.507, 0.882, 19.628], [8.921, 9.494, 23.602], [0.852, 4.194, 19.363], [6.322, 3.937, 18.332], [6.064, 0.751, 19.47], [3.638, 4.231, 21.673], [1.231, 9.491, 23.678], [5.047, 9.49, 22.143], [0.835, 6.639, 17.408], [2.383, 0.74, 23.252], [7.006, 4.525, 12.237], [0.918, 7.744, 21.856], [7.921, 4.096, 19.598], [6.483, 9.494, 23.664], [8.922, 5.997, 23.604], [9.371, 4.55, 18.358], [8.892, 7.741, 21.649], [9.185, 7.609, 18.297], [4.848, 5.951, 20.047], [6.161, 0.744, 21.849], [9.347, 0.748, 19.436], [4.157, 7.734, 19.328], [4.386, 1.875, 15.728], [8.114, 9.268, 11.464], [2.093, 6.362, 15.003], [7.512, 6.521, 16.33], [8.986, 0.884, 17.386], [4.892, 9.585, 20.064], [5.843, 7.989, 16.282], [7.642, 9.953, 19.574], [7.675, 2.025, 19.733], [3.934, 7.04, 17.346], [2.25, 4.045, 12.502], [7.734, 2.613, 13.506], [5.145, 7.634, 12.358], [8.645, 4.271, 10.074], [2.567, 5.449, 19.024], [11.002, 4.821, 13.978], [7.627, 5.899, 13.969], [4.093, 4.18, 17.21], [4.148, 5.857, 11.712], [10.941, 2.146, 16.286], [3.117, 2.172, 13.64], [2.37, 8.694, 19.231], [5.33, 1.87, 13.2], [9.742, 10.1, 12.555]]}, "notes_on_the_results": {"known_limit": "Where our DFT code holds a lanthanide's 4f shell in the core, it uses pslibrary's PAW files with an added f projector. That projector was set by agreement with VASP, so a repeat in VASP isn't wholly independent. "}, "run_times": ["melt and quench of 2 cells with the learned potential PET-MAD, 64 runs (168 atoms): 2,068 to 5,717 s each on 4 vCPUs (AMD EPYC, Intel Xeon).", "r²SCAN relaxation in our DFT code, 128 runs (168 atoms): 324 to 1,745 s each on 16 vCPUs (AMD EPYC, Intel Xeon).", "HSE06 single point in our DFT code, 4 runs (168 atoms): 558 to 1,203 s each on 16 vCPUs (AMD EPYC, Intel Xeon)."]}